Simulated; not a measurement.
{"formula": "Cu5AuAl2", "space_group": "Pbam", "property": "Mössbauer parameters", "of": {"nucleus": "197Au"}, "method": {"name": "r²SCAN", "program": "dft", "known_error": "Those of linear gold(I) were 11 to 38% too small, and those of square-planar gold(III) up to 1.9 mm/s off, most of all where the measured one is near zero."}, "notes": ["Spin–orbit coupling is left out, which can move the gradients at and beside Au. In our tests it moved some heavy elements' by next to nothing, and Bi's in Bi₂Se₃ by over half.", "Where the asymmetry is near 1, the signs and Vzz's axis say little.", "The line was fitted to shifts from −1.47 to +2.45 mm/s, so one outside that range may be further off."], "structure": {"cell": {"a": 5.305, "b": 10.6, "c": 3.669}, "sites": [["Cu", "2a", 0, 0, 0], ["Cu", "4g", 0, 0.2464, 0], ["Cu", "4h", 0.2382, 0.869, 0.5], ["Au", "2c", 0, 0.5, 0], ["Al", "4h", 0.2437, 0.1286, 0.5]], "relaxed_in": "r²SCAN", "starting_structure": "a calculated one from the Alexandria database"}, "values": {"sites": {"Au": {"isomer_shift_mm_per_s": null, "quadrupole_splitting_mm_per_s": -0.99, "Vzz_1e21_V_per_m2": -8.44, "asymmetry": 0.83, "Vzz_axis": "at 40° to its shortest bond (to Cu)"}}}, "ground_state": {"method": "r²SCAN", "program": "dft", "energy_above_hull_meV_per_atom": 21, "magnetic_order": "none"}, "notes_on_the_results": {"notes": ["The parameters are for atoms at rest. Velocities are for the γ ray of 77.3 keV. The splitting has the sign of eQVzz, for the ground level's tabulated quadrupole moment Q of +547 mb (Stone, IAEA, INDC(NDS)-0833, 2021).", "At Au the isomer shift comes out as +3.22 mm/s.", "By Löwdin's projections in the DFT code, Au's d orbitals hold 9.64 electrons, and dxy + dx²−y² − (dxz + dyz)/2 − dz² is −0.06, with z along the axis of Vzz. These counts move charge from anions to cations, so they compare only between sites with like neighbours, and to about 0.03 electron. A positive imbalance makes Vzz more positive, but uneven p orbitals, which aren't counted, often outweigh it.", "The isomer shift is against a source in Pt, from the density at the nucleus by a straight line that is fitted to the measured shifts of 12 sites. It misses those by nearly a fifth of their range, so the shift isn't given as a value."]}, "run_times": {"this_property": ["r²SCAN single point with electric field gradients (16 atoms, 900 k-points): 82 s on 4 vCPUs (Intel Xeon).", "r²SCAN single point with electric field gradients on a coarser k-mesh as a check (16 atoms, 420 k-points): 44 s on 4 vCPUs (Intel Xeon).", "r²SCAN single point (16 atoms, 420 k-points): 18 s on 16 vCPUs (AMD EPYC).", "Together these used 13 vCPU-minutes."]}}